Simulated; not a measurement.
{"material": "BiBrTe on WSe₂", "family": "stacked monolayers of unlike semiconductors", "design": {"first": "WSe2", "second": "BiBrTe"}, "what": "The band offsets of one monolayer on another. The barrier for an electron is the second sheet's conduction edge less the first's, and for a hole the first's valence edge less the second's. Where a sheet's two faces are of different elements, the one named last faces the other sheet. A polar sheet's free structure may be given either way up. No sheet's stability was tested. Structures are Cartesian, in Å.", "method": "The programs are VASP 6.6.1 (our patched build r9) and our DFT code, both without spin polarisation. Each free sheet is relaxed in r²SCAN+rVV10 in VASP, within its structure type, after a rough relaxation in PBEsol. Its band edges against the vacuum are from HSE06 in VASP, plus a shift by spin–orbit coupling. Its r²SCAN edges, which are given for comparison, are also VASP's, without the coupling. For WSe₂, the spin–orbit shift is from r²SCAN in VASP. For BiBrTe, the spin–orbit shift is the difference between HSE06's bands with and without the coupling, in our DFT code. That sheet's bands are then interpolated onto a finer k-mesh, with the help of r²SCAN's bands with the coupling, also from our DFT code. The rise in the vacuum level across BiBrTe is from HSE06 in VASP, plus what the coupling adds to it in our DFT code's HSE06. A slightly strained common cell gives the spacing, the binding and the dipole that joining makes, which is added to the offsets. The stack is relaxed in r²SCAN+rVV10 in VASP, with no dipole correction. Its binding and dipole are from single points in r²SCAN+rVV10 in our DFT code, with a dipole correction and without spin–orbit coupling. The common cell stands for a twisted or incommensurate stack, on which the spacing and binding depend. The sheets' mixing of states and screening of each other are left out, as are excitons, and an alloy is one ordered cell. The check against measurements used only VASP, with spin–orbit shifts from r²SCAN, so the steps in our DFT code are untested against measurement.", "check_against_measurements": {"summary": "No barrier for electrons was scored against a measurement in this family. Five between dichalcogenides of Mo, W or Pt were missed by 0.07 eV on average (Baranowski 2017, Li 2021, Catanzaro 2023, Zhao 2024, Zhang 2025). The one that was found for another sheet, from MoS₂ into BN, is converted from two measurements for holes that disagree (Xing 2020, Huberich 2026), and the calculation is 1.3 eV under their mean. The barrier for holes failed its check, mostly through doubtful measurements that it missed by up to 2.8 eV, as from WSe₂ into SnS₂ (Zribi 2019). It was 0.4 to 0.5 eV too small into BN from three dichalcogenides (Ulstrup 2019, Sushko 2020, Magorrian 2022), and 0.4 too large from MoSe₂ into PbI₂ (Xiao 2020). From WS₂ into GaS it is 0.97 eV, against 0.58 for stoichiometric GaS and 0.92 for a sulphur-poor film (Lu 2021). The least change below is a guess from those misses. No binding energy was checked.", "properties": {"barrier for electrons": {"bar": "unchecked", "least_change_taken_as_resolved": "0.6 eV"}}, "failed": {"barrier for holes": "an error in a change of 1.12 eV, against a bar of 0.35 and 1.07 for predicting no change, mostly through three doubtful measurements among nine"}}, "caution": "Some of these results are doubtful; see the notes after them.", "first": {"name": "WSe2", "formula": "WSe2", "structure_type": "trigonal prisms, like MoS₂", "edges_against_the_facing_vacuum_eV": {"r2SCAN": {"valence": -5.308, "conduction": -3.622}, "HSE06": {"valence": -5.493, "conduction": -3.472}, "HSE06_with_spin_orbit_shift": {"valence": -5.248, "conduction": -3.527}}, "edges_in_this_cell's_zone": ["K", "K"], "gap_eV": 1.72, "least_direct_gap_eV": 1.72, "vacuum_rise_from_far_to_facing_side_eV": -0.0, "before_relaxing": {"symbols": ["Se", "W", "Se"], "cell": [[3.3667, 0.0, 0.0], [-1.68335, 2.915648, 0.0], [0.0, 0.0, 17.362545]], "positions": [[-0.0, 1.943765, 7.0], [0.0, 0.0, 8.681272], [-0.0, 1.943765, 10.362545]]}, "relaxed": {"symbols": ["Se", "W", "Se"], "cell": [[3.304491, 0.0, 0.0], [-1.652245, 2.861773, 0.0], [0.0, 0.0, 17.333978]], "positions": [[-0.0, 1.907849, 7.0], [-0.0, 0.0, 8.666989], [-0.0, 1.907849, 10.333978]]}}, "second": {"name": "BiBrTe", "formula": "BiTeBr", "structure_type": "octahedra, like CdI₂", "edges_against_the_facing_vacuum_eV": {"r2SCAN": {"valence": -5.971, "conduction": -3.974}, "HSE06": {"valence": -6.179, "conduction": -3.907}, "HSE06_with_spin_orbit_shift": {"valence": -5.849, "conduction": -4.624}}, "edges_in_this_cell's_zone": ["0.24 Å⁻¹ from Γ", "Γ"], "gap_eV": 1.226, "least_direct_gap_eV": 1.325, "vacuum_rise_from_far_to_facing_side_eV": -1.069, "before_relaxing": {"symbols": ["Br", "Bi", "Te"], "cell": [[4.0326, 0.0, 0.0], [-2.0163, 3.492334, 0.0], [0.0, 0.0, 17.483081]], "positions": [[0.0, 2.328223, 7.0], [0.0, 0.0, 8.591157], [2.0163, 1.164111, 10.483081]]}, "relaxed": {"symbols": ["Br", "Bi", "Te"], "cell": [[4.280194, 0.0, 0.0], [-2.140097, 3.706757, 0.0], [0.0, 0.0, 17.579722]], "positions": [[-0.0, 2.471171, 7.0], [-0.0, 0.0, 8.828595], [2.140097, 1.235586, 10.579722]]}}, "alignment": "type II, with electrons in BiBrTe and holes in WSe₂, 0.64 eV apart", "barriers_from_first_into_second_eV": {"electron": -1.085, "hole": 0.59}, "stack": {"principal_strains": [[-0.0104, -0.0104], [0.0107, 0.0107]], "spacing_A": 3.663, "rigid_binding_meV_per_A2": 13.85, "rise_of_second_sheet_by_the_dipole_eV": 0.011, "before_relaxing": {"symbols": ["Se", "W", "Se", "Se", "W", "Se", "Se", "W", "Se", "Se", "W", "Se", "Se", "W", "Se", "Se", "W", "Se", "Se", "W", "Se", "Br", "Bi", "Te", "Br", "Bi", "Te", "Br", "Bi", "Te", "Br", "Bi", "Te"], "cell": [[8.652106, 0.0, 0.0], [4.326053, 7.492944, 0.0], [0.0, 0.0, 24.3427]], "positions": [[8.652106, 4.995296, 7.0], [7.41609, 6.422523, 8.666989], [8.652106, 4.995296, 10.333978], [3.090038, 3.924875, 7.0], [10.506128, 5.352103, 8.666989], [3.090038, 3.924875, 10.333978], [6.180076, 2.854455, 7.0], [4.94406, 4.281682, 8.666989], [6.180076, 2.854455, 10.333978], [9.270114, 1.784034, 7.0], [8.034098, 3.211262, 8.666989], [9.270114, 1.784034, 10.333978], [3.708046, 0.713614, 7.0], [2.47203, 2.140841, 8.666989], [3.708046, 0.713614, 10.333978], [11.124136, 7.136137, 7.0], [5.562068, 1.070421, 8.666989], [11.124136, 7.136137, 10.333978], [5.562068, 6.065716, 7.0], [0.0, 0.0, 8.666989], [5.562068, 6.065716, 10.333978], [4.636052, 2.667648, 17.3427], [2.473026, 3.916472, 15.514105], [2.473027, 1.418824, 13.762978], [8.962105, 2.667648, 17.3427], [6.799079, 3.916472, 15.514105], [6.799079, 1.418824, 13.762978], [6.799079, 6.41412, 17.3427], [0.31, 0.17, 15.514105], [4.636053, 5.165296, 13.762978], [11.125132, 6.41412, 17.3427], [4.636053, 0.17, 15.514105], [8.962106, 5.165296, 13.762978]]}, "relaxed": {"symbols": ["Se", "W", "Se", "Se", "W", "Se", "Se", "W", "Se", "Se", "W", "Se", "Se", "W", "Se", "Se", "W", "Se", "Se", "W", "Se", "Br", "Bi", "Te", "Br", "Bi", "Te", "Br", "Bi", "Te", "Br", "Bi", "Te"], "cell": [[8.652106, 0.0, 0.0], [4.326053, 7.492944, 0.0], [0.0, 0.0, 24.572862]], "positions": [[8.652813, 4.993935, 7.0], [7.416653, 6.424363, 8.677742], [8.648584, 4.993603, 10.350892], [3.090191, 3.922638, 7.006366], [10.507162, 5.350653, 8.682862], [3.087306, 3.924276, 10.372003], [6.177219, 2.855085, 7.004972], [4.942741, 4.283666, 8.686726], [6.178985, 2.859563, 10.366999], [9.27083, 1.782015, 7.006077], [8.03194, 3.208538, 8.681237], [9.267559, 1.785983, 10.37064], [3.709861, 0.716647, 7.004813], [2.471765, 2.140076, 8.689028], [3.712996, 0.709553, 10.365658], [11.125585, 7.136177, 7.005917], [5.564283, 1.070127, 8.686497], [11.12306, 7.131447, 10.369816], [5.559782, 6.066993, 7.004206], [-0.000638, 0.000969, 8.688996], [5.568237, 6.06938, 10.364038], [4.638932, 2.668998, 17.572862], [2.474426, 3.916091, 15.76567], [2.470546, 1.421144, 14.025034], [8.960394, 2.66591, 17.572055], [6.79761, 3.914515, 15.763544], [6.800228, 1.418366, 14.024221], [6.799988, 6.415641, 17.571415], [0.309273, 0.170689, 15.760399], [4.631375, 5.160121, 14.026343], [11.126127, 6.415952, 17.57214], [4.635895, 0.170613, 15.763918], [8.966724, 5.168078, 14.04]]}}, "notes_on_the_results": {"warnings": ["One barrier is too near zero for this method to settle the type of alignment."]}, "run_times": ["HSE06 bands of a free sheet in our DFT code, on 12×12 k-points (3 atoms): 24 s on 16 vCPUs (Intel Xeon).", "HSE06 bands of a free sheet with spin–orbit coupling in our DFT code, on 12×12 k-points (3 atoms): 322 s on 16 vCPUs (AMD EPYC).", "r²SCAN bands of a free sheet with spin–orbit coupling in our DFT code, on 24×24 k-points (3 atoms): 55 s on 16 vCPUs (Intel Xeon).", "single point in r²SCAN+rVV10, in our DFT code, 3 runs (12 to 33 atoms): 19 to 118 s each on 8 vCPUs (AMD EPYC, Intel Xeon)."]}